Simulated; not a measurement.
{"formula": "BaCdIn2Cl6", "space_group": "R-3", "property": "effective masses", "method": {"name": "r²SCAN+rVV10 without spin–orbit coupling or phonons, as the bare bands' conductivity masses, averaged over each edge's carriers at 300 K", "program": "The DFT code and BoltzTraP2 26.3.1", "known_error": "In our tests against HSE06 with spin–orbit coupling, r²SCAN's mean masses were 8% off for the electrons of 12 semiconductors and 13% off for the holes of nine, which were mostly too light."}, "notes": ["A carrier's mass is the harmonic mean over directions.", "The distance to the next band is the least at one k-point, among the states within 0.1 eV of the edge.", "Spin–orbit coupling on its heavy atoms can change the masses markedly.", "Coordinates of k are in the reciprocal axes of the conventional cell.", "The remaining notes are on the crystal's structure and ground state.", "The gap of a halide in r²SCAN+rVV10 is typically 25 to 35% too narrow, by our tests."], "caution": "The crystal's structure or ground state is in some doubt; see the notes after the results.", "structure": {"cell": {"a": 8.01, "c": 16.743}, "sites": [["Ba", "3a", 0, 0, 0], ["Cd", "3b", 0, 0, 0.5], ["In", "6c", 0, 0, 0.274], ["Cl", "18f", 0.0429, 0.2808, 0.5931]], "relaxed_in": "r²SCAN+rVV10", "starting_structure": "a calculated one from the Alexandria database"}, "values": {"electron_mass_mₑ": 0.78, "electron_masses_by_direction_mₑ": {"in the ab plane": 0.9, "along c": 0.62}, "electron_density_of_states_mass_mₑ": 1.8, "effective_density_of_conduction_states_at_300_K_per_cm3": 6.3e+19, "conduction_bottom_at": "zone-boundary point k = (0, 0.5, 1)", "distance_to_the_next_conduction_band_eV": 0.36, "hole_mass_mₑ": 1.6, "hole_masses_by_direction_mₑ": {"in the ab plane": 1.8, "along c": 1.2}, "hole_density_of_states_mass_mₑ": 1.5, "effective_density_of_valence_states_at_300_K_per_cm3": 4.6e+19, "valence_top_at": "zone-boundary point k = (0, 0, 1.5)", "distance_to_the_next_valence_band_eV": 0.22}, "ground_state": {"method": "r²SCAN+rVV10", "program": "dft", "energy_above_hull_meV_per_atom": 83, "magnetic_order": "none"}, "notes_on_the_results": {"notes": ["The remaining notes are on the crystal's structure and ground state.", "The crystal's relaxation moved far from the starting structure.", "The crystal's relaxation began in space group R3 with 10 atoms in the primitive cell, and ended within 0.03 Å of the higher symmetry of space group R-3."]}, "run_times": {"this_property": ["r²SCAN+rVV10 single point with band energies (10 atoms, 50 k-points, bands at 30 k-points): 22 s on 4 vCPUs (Intel Xeon).", "r²SCAN+rVV10 single point with band energies, 5 runs (10 atoms, 50 k-points): from 18 s (bands at 145 k-points) to 35 s (bands at 320 k-points) on 16 vCPUs (Intel Xeon), summing to 2.4 min.", "BoltzTraP2, band interpolation and Boltzmann transport (10 atoms, 4 bands, 625 irreducible k-points): 15 s on 4 vCPUs (Intel Xeon).", "Together these used 40 vCPU-minutes."]}}